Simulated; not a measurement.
{"formula": "CsCdZnF6", "space_group": "Imma", "property": "electric field gradients and quadrupole couplings", "method": {"name": "r²SCAN", "program": "dft", "known_error": "In our tests on 74 crystals, none a known magnet or with a U, 83 quadrupole couplings lay typically 10% from the measured ones, but small ones can be far off, and in four salts with nearly degenerate d orbitals Fe's Mössbauer splittings were mostly 1.6 to 3 times too large."}, "notes": ["The gradients are for atoms at rest. Vzz is the tensor's principal value of largest size. A coupling is the size of eQVzz/h, for the isotope's tabulated quadrupole moment Q (Stone, IAEA, INDC(NDS)-0833, 2021). A site's number counts its element's sites in the structure's order.", "The gradients are those of the magnetic state, whose order, uneven filling of the orbitals or slight distortion can give a site a gradient or an asymmetry that the structure's symmetry forbids. Where it makes a site's atoms differ, the largest is given. An NQR line leaves out the hyperfine field of that order, which would split it.", "The remaining notes are on the crystal's structure and ground state.", "Without a U, r²SCAN can turn an insulating oxide or halide with moments into a metal.", "r²SCAN can give a metal moments that are too large, or that the real one lacks, and can choose the wrong order."], "caution": "Some of these results are doubtful; see the notes after them.", "values": {"sites": {"Cs": {"Vzz_1e21_V_per_m2": -1.46, "asymmetry": 0.62, "isotope": "133Cs", "quadrupole_coupling_size_MHz": 0.121, "highest_NQR_line_MHz": 0.025}, "Cd": {"Vzz_1e21_V_per_m2": 4.86, "asymmetry": 0.09}, "Zn": {"Vzz_1e21_V_per_m2": -1.13, "asymmetry": 0.2, "Vzz_axis": "at 80° to its shortest bond (to F)", "isotope": "67Zn", "quadrupole_coupling_size_MHz": 3.34, "highest_NQR_line_MHz": 0.993}, "F1": {"Vzz_1e21_V_per_m2": 16.4, "asymmetry": 0.09}, "F2": {"Vzz_1e21_V_per_m2": 10.3, "asymmetry": 0.44}, "F3": {"Vzz_1e21_V_per_m2": 13.5, "asymmetry": 0.3}}}, "structure": {"cell": {"a": 7.63, "b": 7.676, "c": 10.411}, "sites": [["Cs", "4e", 0, 0.25, 0.601], ["Cd", "4a", 0, 0, 0], ["Zn", "4c", 0.25, 0.25, 0.25], ["F", "4e", 0, 0.25, 0.2834], ["F", "4e", 0, 0.25, 0.9033], ["F", "16j", 0.2257, 0.0721, 0.1205]], "relaxed_in": "r²SCAN", "starting_structure": "a calculated one from the Alexandria database"}, "ground_state": {"method": "r²SCAN", "program": "dft", "energy_above_hull_meV_per_atom": 22, "magnetic_order": "ferromagnetic"}, "notes_on_the_results": {"notes": ["At Cs, Cd, F1, F2 and F3, a coarser mesh of k-points may change the gradient by up to a quarter, or by 0.04 × 10²¹ V/m² where it is small."]}, "run_times": {"this_property": ["r²SCAN single point with electric field gradients, 2 runs (18 atoms, spin-polarised): 69 s (300 k-points) and 3.0 min (600 k-points) on 16 vCPUs (Intel Xeon)."]}}